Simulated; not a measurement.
{"formula": "Ac2SiCl2", "space_group": "P-3m1", "property": "spin–orbit splittings at the band edges", "method": {"name": "r²SCAN with spin–orbit coupling", "program": "dft", "known_error": "In our tests on 11 semiconductors with no atom heavier than tellurium, r²SCAN's split-off energies were typically 5% under the measured ones (in Carrier and Wei, arXiv:cond-mat/0403409), while its gaps are usually too narrow, and its spin splittings have had only one test against measurement (Sakano et al., arXiv:1205.3005)."}, "notes": ["The bands, and so the gap, were made self-consistent with spin–orbit coupling, with no atom moved.", "The crystal has an inversion, which with time reversal keeps every level twofold, so no band's spins are split."], "caution": "The crystal's structure or ground state is in some doubt; see the notes after the results.", "structure": {"cell": {"a": 4.705, "c": 8.183}, "sites": [["Ac", "2d", "1/3", "2/3", 0.2096], ["Si", "1a", 0, 0, 0], ["Cl", "2d", "1/3", "2/3", 0.6167]], "relaxed_in": "r²SCAN+rVV10", "starting_structure": "a calculated one from the Alexandria database"}, "values": {"r²SCAN_gap_without_the_coupling_eV": 0.81, "r²SCAN_gap_with_the_coupling_eV": 0.74, "valence_top_at": "M", "conduction_bottom_at": "M", "valence_spin_splitting_meV": 0, "valence_spin_splitting_coefficient_α_eV_Å": 0, "conduction_spin_splitting_meV": 0, "conduction_spin_splitting_coefficient_α_eV_Å": 0}, "ground_state": {"method": "r²SCAN+rVV10", "program": "dft", "energy_above_hull_meV_per_atom": 0, "magnetic_order": "none"}, "notes_on_the_results": {"notes": ["Without the coupling, neither edge is a threefold level that lies clear of the other bands, so no split-off energy is given.", "The remaining notes are on the crystal's structure and ground state.", "The crystal's strongest bonds, judged by their lengths, formed layers before its relaxation, and now form a three-dimensional network.", "At its size, the gap in r²SCAN+rVV10 is typically 20 to 40% too narrow, by our tests, and can be under half the real one."]}, "run_times": {"this_property": ["r²SCAN single point, 2 runs (5 atoms): 4 s (75 k-points) and 7 s (288 k-points) on 4 vCPUs (AMD EPYC).", "r²SCAN single point with band energies, 2 runs (5 atoms, 196 k-points): 6 s (bands at 21 k-points) and 11 s (bands at 118 k-points) on 4 vCPUs (AMD EPYC).", "r²SCAN+SOC single point with band energies (5 atoms, 144 k-points, with a search for the band edges over many further k-points): 35 s on 16 vCPUs (AMD EPYC).", "Together these used 11 vCPU-minutes."]}}